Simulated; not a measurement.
{"formula": "C26H38N4O8P2", "space_group": "P-1", "property": "band gap", "method": {"name": "HSE06, without phonons or spin–orbit coupling, but for the values that name the coupling", "program": "dft", "known_error": ""}, "notes": ["Coordinates of k are in the reciprocal axes of the conventional cell."], "structure": {"cell": {"a": 6.938, "b": 9.92, "c": 10.387, "alpha": 99.57, "beta": 95.45, "gamma": 108.42}, "sites": [["C", "2i", 0.0033, 0.3082, 0.4766], ["C", "2i", 0.06, 0.5689, 0.4877], ["C", "2i", 0.106, 0.8365, 0.4927], ["C", "2i", 0.1753, 0.3233, 0.4161], ["C", "2i", 0.2265, 0.3048, 0.9863], ["C", "2i", 0.2367, 0.5784, 0.4272], ["C", "2i", 0.2356, 0.4432, 0.0375], ["C", "2i", 0.2564, 0.5469, 0.9556], ["C", "2i", 0.262, 0.3594, 0.7768], ["C", "2i", 0.268, 0.4986, 0.8206], ["C", "2i", 0.2584, 0.7304, 0.1419], ["C", "2i", 0.2741, 0.785, 0.9154], ["C", "2i", 0.2911, 0.4576, 0.3912], ["H", "2i", -0.0071, 0.8887, 0.4716], ["H", "2i", 0.0633, 0.0507, 0.2024], ["H", "2i", 0.1265, 0.6564, 0.1732], ["H", "2i", 0.1817, 0.8276, 0.4055], ["H", "2i", 0.1479, 0.7397, 0.8321], ["H", "2i", 0.2087, 0.2217, 0.0452], ["H", "2i", 0.2255, 0.2308, 0.3909], ["H", "2i", 0.2253, 0.471, 0.1411], ["H", "2i", 0.2312, 0.1573, 0.8184], ["H", "2i", 0.2743, 0.3179, 0.6759], ["H", "2i", 0.2595, 0.8835, 0.9706], ["H", "2i", 0.2452, 0.838, 0.157], ["H", "2i", 0.2838, 0.5705, 0.7516], ["H", "2i", 0.2966, 0.0701, 0.2328], ["H", "2i", 0.3328, 0.6821, 0.412], ["H", "2i", 0.3978, 0.7353, 0.204], ["H", "2i", 0.4282, 0.4658, 0.3465], ["H", "2i", 0.4193, 0.8129, 0.8762], ["H", "2i", 0.4238, 0.1035, 0.4869], ["P", "2i", 0.2995, 0.964, 0.626], ["O", "2i", 0.1859, 0.0573, 0.1617], ["O", "2i", 0.2038, 0.9925, 0.7472], ["O", "2i", 0.3619, 0.1108, 0.5719], ["O", "2i", 0.4818, 0.9116, 0.6416], ["N", "2i", 0.2405, 0.2645, 0.8578], ["N", "2i", 0.2646, 0.6829, 1.0028]], "relaxed_in": "r²SCAN+rVV10", "starting_structure": "a measured one from the Crystallography Open Database"}, "values": {"band_gap_eV": 3.75, "gap_type": "indirect", "valence_top_at": "zone-boundary point k = (0, 0, 0.5)", "conduction_bottom_at": "zone-boundary point k = (0.5, −0.5, 0)", "least_direct_gap_eV": 3.82, "least_direct_gap_at": "zone-boundary point k = (0.5, 0, 0)", "band_gap_with_spin_orbit_eV": 3.75}, "ground_state": {"method": "r²SCAN+rVV10", "program": "dft", "energy_above_hull_meV_per_atom": 147, "band_gap_eV": 3.07, "magnetic_order": "none"}, "notes_on_the_results": {"notes": ["Spin–orbit coupling doesn't change the gap in r²SCAN on this structure, and so is taken not to change HSE06's."]}, "run_times": {"this_property": ["HSE06 single point with band energies (78 atoms, 12 k-points, bands at 7 k-points): 46 s on 32 vCPUs (Intel Xeon).", "r²SCAN single point, 2 runs (78 atoms): 12 s (72 k-points) and 17 s (16 k-points) on 16 vCPUs.", "r²SCAN single point with band energies, 2 runs (78 atoms, 16 k-points): 51 s (bands at 87 k-points) and 52 s (bands at 67 k-points) on 16 vCPUs (Intel Xeon).", "r²SCAN+SOC single point with band energies (78 atoms, 16 k-points, with a search for the band edges over many further k-points): 62 s on 16 vCPUs (Intel Xeon).", "Together these used 76 vCPU-minutes.", "Of these, the runs added for a study of the band edges with spin–orbit coupling (methods run: r²SCAN, r²SCAN+SOC) used 52 vCPU-minutes.", "A calculation may also rest on runs that weren't added for it."]}}